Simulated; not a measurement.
{"material": "amorphous Sn₆₅Ga₂₉In₆ oxide", "nominal_atomic_percent": {"Ga": 10.27, "In": 2.12, "O": 64.6, "Sn": 23.01}, "how_its_cells_were_made": "The learned potential PET-MAD-S 1.6 cooled 6 melts of about 98 atoms (starting temperature 3300 to 3700 K) at 73 to 82 K/ps, with its pressure corrected to DFT's, to 45% of their starting temperature, and then to 300 K in a few ps. VASP, in r²SCAN+rVV10 without spin, then relaxed each glass's atoms and volume at 0 K. Springs kept the hot anions from pairing. So fast a quench leaves more disorder than a real glass has, and the composition may really crystallise or unmix.", "cell": "Number 1 of 6. One cell's values scatter about the glass's.", "atoms_in_the_cell": {"Ga": 10, "In": 2, "O": 64, "Sn": 23}, "structure": {"method": "A learned potential's quench, last relaxed in r²SCAN+rVV10 by our DFT code.", "cubic_cell_side_angstrom": 10.695, "positions_angstrom": {"Ga": [[6.89, 8.47, 1.94], [3.52, 8.52, 5.54], [7.19, 4.79, 1.24], [7.49, 4.42, 9.19], [5.1, 0.88, 5.22], [10.54, 4.04, 9.21], [3.24, 3.79, 5.3], [3.33, 1.49, 10.3], [9.67, 8.86, 3.93], [2.81, 1.72, 7.37]], "In": [[10.2, 8.96, 0.95], [3.55, 8.67, 9.16]], "O": [[3.94, 5.07, 4.06], [8.64, 8.59, 2.24], [5.71, 3.98, 8.37], [5.77, 7.08, 2.56], [4.39, 0.83, 7.05], [5.71, 8.4, 0.4], [7.15, 1.29, 9.11], [0.92, 1.49, 3.35], [0.12, 9.07, 8.6], [10.28, 0.77, 7.28], [2.73, 7.99, 0.23], [3.18, 2.73, 8.87], [7.58, 9.73, 7.18], [5.16, 9.65, 5.48], [3.26, 10.28, 1.67], [10.39, 3.7, 2.96], [3.09, 8.26, 3.56], [9.21, 5.35, 9.38], [4.43, 2.2, 0.98], [6.62, 5.62, 10.39], [7.53, 7.18, 5.0], [5.88, 4.34, 2.46], [10.12, 9.47, 5.67], [5.57, 9.54, 2.67], [2.04, 2.34, 5.8], [8.11, 4.02, 7.45], [6.84, 4.73, 5.31], [4.32, 0.03, 9.7], [1.89, 5.9, 8.91], [2.36, 3.5, 2.46], [3.83, 0.92, 3.82], [9.23, 1.87, 4.86], [3.24, 4.82, 6.88], [7.65, 3.4, 0.1], [8.25, 10.19, 4.24], [0.85, 6.22, 2.26], [1.49, 1.34, 0.13], [4.56, 6.69, 8.96], [6.87, 1.34, 6.4], [8.18, 5.78, 2.32], [0.11, 7.26, 10.67], [2.21, 10.01, 5.29], [2.01, 7.08, 5.56], [5.54, 8.86, 8.24], [0.47, 3.97, 7.49], [3.43, 4.69, 10.69], [4.9, 7.12, 5.64], [2.73, 8.61, 7.32], [0.69, 4.24, 0.19], [9.6, 4.65, 5.08], [10.17, 6.66, 7.13], [0.41, 9.51, 2.76], [6.3, 1.53, 3.72], [8.21, 8.14, 9.95], [10.18, 7.16, 4.32], [1.89, 0.34, 8.22], [9.44, 1.74, 1.69], [4.79, 2.84, 5.55], [7.33, 6.85, 7.64], [7.09, 0.65, 1.42], [1.5, 4.66, 4.89], [3.32, 6.21, 1.91], [9.57, 10.55, 10.48], [9.85, 2.34, 9.59]], "Sn": [[6.44, 8.29, 6.32], [0.26, 2.97, 4.83], [5.08, 0.72, 2.21], [8.48, 5.75, 6.27], [9.86, 5.6, 3.23], [5.82, 5.97, 4.17], [1.01, 9.62, 6.86], [8.18, 1.17, 3.16], [8.27, 1.49, 0.01], [6.4, 7.38, 9.48], [4.09, 8.27, 1.77], [2.1, 10.54, 3.36], [9.71, 7.33, 8.98], [4.04, 4.17, 1.82], [3.86, 4.8, 8.76], [2.24, 6.34, 3.72], [0.18, 0.65, 9.22], [6.41, 3.28, 6.61], [1.34, 5.67, 6.89], [8.74, 0.28, 6.14], [5.87, 0.16, 8.23], [0.74, 2.66, 1.59], [1.78, 6.08, 0.33]]}}, "density": {"method": "The volume that VASP's r²SCAN+rVV10 gave after the learned potential's quench.", "known_error": "It was 4% from the measured density (root mean square) in 45 oxide glasses and dense films.", "g_per_cm3": 6.35}, "thermal_conductivity": {"method": "Calculated by the harmonic theory of Allen and Feldman, in r²SCAN+rVV10 without spin, by our plane-wave PAW DFT code. That relaxed the cell's atoms again at its volume, to 0.003 eV/Å, and found its force constants by perturbation theory, at 500 eV and Γ. They were interpolated to 4×4×4 wavevectors, with the long-ranged forces of the Born charges. A mode's diffusivity sums its couplings to the others by the heat flux, and we gave that sum's delta function a Gaussian's standard deviation of 1.1 meV, which is four spacings of the lower half of the modes. The modes have Bose–Einstein statistics, and the structure is frozen at every temperature. Anharmonicity, the long free paths of sound waves, any electrons' heat and a film's interfaces are left out.", "known_error": "It usually reads low, and it failed its check on films. For about 55 bulk oxide glasses at room temperature, it gave a median 0.8 of the measured value, and 0.65 to 1.1 for eight in ten. About a quarter of those were measured as diffusivities, which we multiplied by our own heat capacities. For 19 oxide and nitride films the median was 0.8 too, but that range was 0.5 to 1.6, and it predicted the changes between one laboratory's films no better than assuming none. In–Zn and In–Ga–Zn oxides read 0.45 to 0.75, and no oxide of Hf or Zr could be checked. Other temperatures are nearly unchecked, and the cold values can be much lower still, as Si₃N₄'s was at 100 K.", "at_300_k_w_per_m_k": 0.849, "along_x_y_and_z_at_300_k_w_per_m_k": [0.861, 0.797, 0.888], "by_temperature_w_per_m_k": {"100 K": 0.453, "150 K": 0.611, "200 K": 0.72, "250 K": 0.796, "300 K": 0.849, "400 K": 0.914, "500 K": 0.95, "600 K": 0.971}}, "dielectric_response": {"method": "Perturbation theory in r²SCAN+rVV10 by our DFT code, on a shifted 2×2×2 mesh, with the ions' part from the harmonic modes at Γ. One soft mode can dominate that part in a cell.", "known_error": "These weren't themselves checked against measurements. In 356 oxide cells both constants were a median 2% above those of a method in VASP, whose static constant erred by about 25% against measured oxides. That one was 1.6 to 1.8 times too high for five of nine films with much La or Zr, and only 0.4 to 0.6 of the four highest measured constants, those of Nb₂O₅, SrTa₂O₆, LaLuO₃ and a bismuth borate.", "electronic_dielectric_constant": 4.23, "static_dielectric_constant": 14.8, "mean_born_charges_e": {"Ga": 3.11, "In": 3.36, "O": -2.07, "Sn": 4.12}}, "run_times": ["r²SCAN+rVV10 relaxation, perturbation theory with a field and Allen–Feldman sums in our DFT code (99 atoms): 551 s on 16 vCPUs (AMD EPYC)."]}